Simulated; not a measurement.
{"formula": "Ag4SF4", "space_group": "C2/m", "property": "electric field gradients and quadrupole couplings", "method": {"name": "r²SCAN", "program": "dft", "known_error": "In our tests on 74 crystals, 83 quadrupole couplings of various elements lay typically 10% from the measured ones, and within 25% four times in five, though small ones can be far off."}, "notes": ["The gradients are for atoms at rest. Vzz is the tensor's principal value of largest size. A coupling is the size of eQVzz/h, for the isotope's tabulated quadrupole moment Q (Stone, IAEA, INDC(NDS)-0833, 2021). A site's number counts its element's sites in the structure's order."], "values": {"sites": {"Ag1": {"Vzz_1e21_V_per_m2": 2.93, "asymmetry": 0.22}, "Ag2": {"Vzz_1e21_V_per_m2": -5.14, "asymmetry": 0.09}, "S": {"Vzz_1e21_V_per_m2": 3.13, "asymmetry": 0.59, "Vzz_axis": "along b", "isotope": "33S", "quadrupole_coupling_size_MHz": 5.24, "highest_NQR_line_MHz": 2.77}, "F1": {"Vzz_1e21_V_per_m2": -7.17, "asymmetry": 0.44}, "F2": {"Vzz_1e21_V_per_m2": 5.59, "asymmetry": 0.18}}}, "structure": {"cell": {"a": 11.716, "b": 3.418, "c": 8.351, "beta": 120.37}, "sites": [["Ag", "4i", 0.2067, 0, 0.2965], ["Ag", "4i", 0.4127, 0, 0.132], ["S", "2a", 0, 0, 0], ["F", "4i", 0.1878, 0, 0.8065], ["F", "4i", 0.3728, 0, 0.5825]], "relaxed_in": "r²SCAN", "starting_structure": "a calculated one from the Alexandria database"}, "ground_state": {"method": "r²SCAN", "program": "dft", "energy_above_hull_meV_per_atom": 65, "magnetic_order": "none"}, "notes_on_the_results": {"notes": ["By Löwdin's projections, S's p orbital along the axis of Vzz holds 1.49 electrons, and the two across it 1.56 each on average. These counts move charge from anions to cations, so they compare only between sites with like neighbours, and to about 0.03 electron. In our tests an imbalance of under 0.2 electron followed the gradient poorly.", "At Ag1, Ag2, F1 and F2, a coarser mesh of k-points may change the gradient by up to a quarter, or by 0.04 × 10²¹ V/m² where it is small."]}, "run_times": {"this_property": ["r²SCAN single point with electric field gradients, 2 runs (9 atoms): 17 s (1,323 k-points) and 19 s (2,688 k-points) on 16 vCPUs (AMD EPYC).", "r²SCAN single point (9 atoms, 735 k-points): 16 s on 16 vCPUs (Intel Xeon).", "Together these used 14 vCPU-minutes."]}}